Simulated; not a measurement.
{"formula": "Rh2TiSn", "space_group": "I4/mmm", "property": "relaxed structure and ground state", "method": {"name": "vdW-DF3-opt2", "program": "VASP 6.6.1", "in_general": "The crystal is relaxed with density functional theory in VASP, a plane-wave PAW code, using vdW-DF3-opt2, a nonlocal van der Waals functional, with spin. DFT starts from a learned potential's guess (PET-MAD or PET-OMat) where that lies near the starting structure, and from the starting structure too where the guess goes far. A few collinear magnetic orders are tried wherever a moment survives, and the relaxation keeps the starting symmetry unless such an order lowers it. All this is at 0 K, for perfectly ordered crystals, without zero-point energy, spin–orbit coupling or a Hubbard U. VASP gives the energies, forces and stresses, and our own optimiser moves the atoms and the cell, with the stress corrected for the finite cutoff."}, "values": {"volume_Å3_per_atom": 15.51, "density_g_per_cm3": 9.96, "formation_energy_eV_per_atom": -0.729, "band_gap_eV": 0.0, "magnetic_order": "none"}, "structure": {"cell": {"a": 4.112, "c": 7.34}, "sites": [["Rh", "4d", 0, 0.5, 0.25], ["Ti", "2a", 0, 0, 0], ["Sn", "2b", 0, 0, 0.5]], "relaxed_in": "vdW-DF3-opt2", "starting_structure": "a calculated one from the Open Quantum Materials Database", "before_relaxation": {"space_group": "I4/mmm", "cell": {"a": 4.146, "c": 7.364}, "sites": [["Rh", "4d", 0, 0.5, 0.25], ["Ti", "2a", 0, 0, 0], ["Sn", "2b", 0, 0, 0.5]]}}, "notes_on_the_results": {"notes": ["Relaxed Rh₂TiSn: space group I4/mmm, 4 atoms in the primitive cell, 15.51 Å³ per atom, 9.96 g/cm³", "Neighbours: Rh has 4 Ti at 2.76 Å, 4 Sn at 2.76 Å and 4 Rh at 2.91 Å [cuboctahedron]. Ti has 8 Rh at 2.76 Å and 4 Sn at 2.91 Å [cuboctahedron]. Sn has 8 Rh at 2.76 Å and 4 Ti at 2.91 Å [cuboctahedron].", "Formation energy: −0.729 eV per atom, from fcc Rh (space group Fm-3m), ω-Ti (space group P6/mmm; vdW-DF3-opt2 puts this form 12 meV per atom lower than hcp Ti) and white Sn (space group I4_1/amd; vdW-DF3-opt2 puts this form 13 meV per atom lower than grey Sn).", "Magnetism: no moments. No lower state came from starting with parallel spins.", "Band gap (vdW-DF3-opt2): none, so it is a metal. The density of states at the Fermi level, averaged over about 0.1 eV, is 0.50 per eV per atom."]}, "run_times": {"this_calculation": ["The learned potential PET-MAD, first guess at the structure, which DFT may not use (4 atoms): 10 s on 4 vCPUs (Intel Xeon).", "VASP, vdW-DF3-opt2 single point, 3 runs (4 atoms, light settings): from 28 s (432 k-points) to 45 s (432 k-points, spin-polarised) on 16 vCPUs (AMD EPYC), summing to 1.7 min.", "The learned potential PET-OMat, finite-difference Hessian to precondition DFT's relaxation, 2 runs (4 atoms): 7 to 8 s each on 4 vCPUs (Intel Xeon).", "VASP, vdW-DF3-opt2 relaxation, 2 runs (4 atoms): 82 s (7×7×7 k-mesh, 3 steps) and 4.3 min (2,025 k-points, 4 steps) on 16 vCPUs (AMD EPYC).", "VASP, vdW-DF3-opt2 single point with band energies (4 atoms, 800 k-points, bands at 199 k-points): 90 s on 16 vCPUs (AMD EPYC).", "Together these used 2.4 vCPU-hours."]}}